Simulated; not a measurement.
{"formula": "CaZnSn", "space_group": "P6_3mc", "property": "surface energy and work function", "of": {"face": "(1 0 -1 2)", "terminations": ["half a plane of Zn, with Sn at 0.51 Å and 2 Ca at 0.80 Å beneath it as cut", "half a plane of Zn, with Sn at 1.33 Å beneath it as cut"]}, "method": {"name": "r²SCAN on a slab", "program": "dft", "known_error": "In our r²SCAN tests, work functions were 0.2 eV too low on average and up to 0.7 (37 faces of 16 crystals), and five elements' mean surface energies within 21% of measurement; compounds' are untested."}, "notes": ["The surface stress is rough: in our test on one face of a metal, it went from 0.8 to 1.9 N/m with the mesh and the thickness.", "The cut leaves half of one plane on each side, and a face that ends in a whole plane can have very different values.", "The cut breaks 13.6 Ca–Zn (3.04 to 3.57 Å), 11.7 Ca–Sn (3.16 to 3.42 Å), 7.8 Zn–Sn (2.77 to 3.09 Å) and 3.9 Ca–Ca (3.79 Å) bonds per nm², for the two new faces together.", "The slab's two sides differ, so its energy and stress are their means, and any pair of numbers is in the order of the terminations.", "The slab is bare and stoichiometric. A learned potential (PET-OMat) chose its cut and starting positions, from which r²SCAN relaxed it, with its middle held. A reconstruction may have been missed, and no other thickness was tried.", "The values leave out spin–orbit coupling."], "values": {"mean_surface_energy_J_per_m2": 0.9, "work_function_eV": [3.46, 3.99], "mean_tensile_surface_stress_averaged_over_directions_N_per_m": 0.2, "outer_atoms_move_out_from_slab_middle_A": [{"Zn": -0.71}, {"Zn": -0.84}]}, "structure": {"cell": {"a": 4.644, "c": 7.579}, "sites": [["Ca", "2a", 0, 0, 0], ["Zn", "2b", "1/3", "2/3", 0.1882], ["Sn", "2b", "1/3", "2/3", 0.7802]], "relaxed_in": "r²SCAN", "starting_structure": "a measured one from the Crystallography Open Database", "slab": {"atoms": 60, "thickness_A": 13.8, "surface_cell": {"a": 9.29, "b": 11.05, "gamma": 90.0}}}, "ground_state": {"method": "r²SCAN", "program": "dft", "energy_above_hull_meV_per_atom": 0, "magnetic_order": "none"}, "notes_on_the_results": {"notes": ["Another cut of this face gives 0.85 J/m², as the mean of its two sides."]}, "run_times": {"this_property": ["The learned potential PET-OMat, first guess at the structure, which DFT may not use (6 atoms): 9 s on 4 vCPUs (Intel Xeon).", "The learned potential PET-OMat, screening and relaxations of candidate slabs, 3 runs (at most 112 atoms): from 40 s (1 face) to 3.3 min (12 faces) on 16 vCPUs, summing to 5.1 min.", "r²SCAN relaxation in a fixed cell, 5 runs (cell with vacuum): from 16 s (12 atoms, 64 k-points, 5 steps) to 4.3 min (60 atoms, 16 k-points, 7 steps) on 16 vCPUs (AMD EPYC), summing to 8.1 min.", "r²SCAN single point, 4 runs: from 13 s (6 atoms, 1,296 k-points) to 82 s (6 atoms, 1,632 k-points) on 4 vCPUs (AMD EPYC), summing to 3.3 min.", "r²SCAN single point, 5 runs: from 51 s (12 atoms, 720 k-points) to 3.4 min (60 atoms, 30 k-points, cell with vacuum) on 16 vCPUs (AMD EPYC), summing to 7.7 min.", "Together these used 5.8 vCPU-hours.", "These runs were for 5 cuts of its faces together."]}}